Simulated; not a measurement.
{"formula": "TlC6OF5", "space_group": "P-1", "property": "quasiparticle band gap", "method": {"name": "G₀W₀ from r²SCAN, without phonons or spin–orbit coupling, but for the values that name the coupling", "program": "dft", "known_error": "In our tests on nine simple compounds of Tl, Pb or Bi, G₀W₀ from r²SCAN was 0.3 eV too wide on average with spin–orbit coupling."}, "notes": ["For the gap with spin–orbit coupling, each band edge is moved as the coupling moves it in r²SCAN.", "Excitons absorb light below this gap: by some tens of meV in a covalent semiconductor, by up to several tenths of an eV in an oxide, and by 1 to 4 eV where molecular ions or separate groups, such as NO₂⁻ or VO₄³⁻, hold them.", "The DFT code gives the quasiparticle levels, and our own scripts extrapolate them in plane waves and k-points and interpolate them onto a denser mesh of k-points.", "Coordinates of k are in the reciprocal axes of the conventional cell."], "structure": {"cell": {"a": 4.161, "b": 8.913, "c": 9.683, "alpha": 109.17, "beta": 102.21, "gamma": 88.6}, "sites": [["Tl", "2i", 0.1975, 0.344, 0.3215], ["C", "2i", 0.0097, 0.8825, 0.3057], ["C", "2i", 0.0241, 0.2258, 0.6232], ["C", "2i", 0.2023, 0.1278, 0.8288], ["C", "2i", 0.2679, 0.3501, 0.6801], ["C", "2i", 0.4462, 0.2485, 0.8895], ["C", "2i", 0.4768, 0.3555, 0.8164], ["O", "2i", 0.2927, 0.454, 0.6127], ["F", "2i", 0.1715, 0.0232, 0.8979], ["F", "2i", 0.1918, 0.7869, 0.5063], ["F", "2i", 0.252, 0.9959, 0.3648], ["F", "2i", 0.2789, 0.5309, 0.1214], ["F", "2i", 0.3446, 0.7394, 0.9811]], "relaxed_in": "r²SCAN+rVV10", "starting_structure": "a measured one from the Crystallography Open Database"}, "values": {"band_gap_eV": 4.98, "gap_type": "indirect", "valence_top_at": "zone-boundary point k = (0.5, 0, 0)", "conduction_bottom_at": "zone-boundary point k = (0, 0.5, −0.5)", "least_direct_gap_eV": 5.07, "least_direct_gap_at": "zone-boundary point k = (0, 0.5, −0.5)", "numerical_error_eV": 0.08, "quasiparticle_weight_at_valence_top": 0.8, "quasiparticle_weight_at_conduction_bottom": 0.84, "gap_between_the_same_states_in_r²SCAN_eV": 2.8, "gap_between_the_same_states_with_bare_exchange_eV": 10.1, "band_gap_with_spin_orbit_eV": 4.91, "least_direct_gap_with_spin_orbit_eV": 5.0}, "ground_state": {"method": "r²SCAN+rVV10", "program": "dft", "energy_above_hull_meV_per_atom": 357, "band_gap_eV": 2.74, "band_gap_with_spin_orbit_eV": 2.67, "magnetic_order": "none"}, "notes_on_the_results": {"notes": ["G₀W₀ starts from r²SCAN without rVV10, whose gap on this structure is 2.80 eV.", "On 24 k-points, with the screening and the empty bands cut off at 100 eV, G₀W₀'s gap is an unconverged 4.66 eV. Extrapolating the mesh, from 6 and 24 points, changes that by 0.00 eV. Extrapolating the basis, by runs with harder PAW files and cutoffs of up to 260 eV on a coarser mesh, and by a remainder that is fitted to higher cutoffs in small cells, changes it by +0.33 eV. The numerical error is about ±0.08 eV, mostly from the basis.", "The remaining notes are on the crystal's structure and ground state.", "Its volume ends 5% smaller than in the measured structure from which it began. The calculation leaves out thermal and zero-point expansion."]}, "run_times": {"this_property": ["G₀W₀@r²SCAN quasiparticle energies with their ground state, 4 runs (26 atoms): from 32 s (2 k-points, 830 bands, 100 eV screening cutoff) to 1.8 min (2 k-points, 1,680 bands, 165 eV screening cutoff) on 4 vCPUs (Intel Xeon), summing to 4.1 min.", "G₀W₀@r²SCAN quasiparticle energies with their ground state (26 atoms, 24 k-points, 830 bands, 100 eV screening cutoff): 30 s on 60 vCPUs (Intel Xeon).", "G₀W₀@r²SCAN quasiparticle energies with their ground state (26 atoms, 2 k-points, 3,239 bands, 260 eV screening cutoff): 67 s on 16 vCPUs (Intel Xeon).", "r²SCAN+rVV10 single point with band energies (26 atoms, 36 k-points, bands at 10 k-points): 9 s on 16 vCPUs (Intel Xeon).", "r²SCAN single point, 2 runs (26 atoms): 7 s (36 k-points) and 14 s (128 k-points) on 16 vCPUs (AMD EPYC).", "r²SCAN single point with band energies, 3 runs (26 atoms, 36 k-points): from 9 s (bands at 30 k-points) to 22 s (bands at 128 k-points) on 16 vCPUs (AMD EPYC), summing to 42 s.", "r²SCAN+SOC single point with band energies (26 atoms, 36 k-points, with a search for the band edges over many further k-points): 25 s on 16 vCPUs (Intel Xeon).", "Together these used 90 vCPU-minutes."]}}